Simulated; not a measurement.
{"formula": "TlPaCl6", "space_group": "R-3", "property": "Bader charges", "method": {"name": "r²SCAN+rVV10, with Bader's analysis of the density", "program": "our DFT code", "known_error": "In our tests on over 100 crystals, our DFT code's and VASP's mean charges of an element differed by 0.01 e in the median, and by about 0.3 e at most, in perchlorates, where our DFT code's match a calculation with all the electrons."}, "notes": ["A Bader charge is not an oxidation state: in a salt it's usually smaller, and in an alloy it also counts how the atoms share the space.", "Our own script averages the atoms' charges, and gives any maximum of the density on a bond between two like atoms of a non-metal or metalloid to those atoms.", "The values leave out spin–orbit coupling.", "The remaining notes are on the crystal's structure and ground state.", "Few compounds of Pa have been made, so a missing competing phase is likelier than usual.", "Where empty 5f levels set the gap, that in r²SCAN+rVV10 can be far narrower than a hybrid functional's, and we haven't tested it against measurement.", "With spin–orbit coupling a gap in r²SCAN+rVV10 is usually too narrow, so it needn't be nearer the real one than the gap without."], "values": {"mean_charges_e": {"Tl": 0.81, "Pa": 2.67, "Cl": -0.58}, "mean_basin_volumes_Å3": {"Tl": 32.5, "Pa": 17.6, "Cl": 33.3}}, "structure": {"cell": {"a": 6.809, "c": 18.932}, "sites": [["Tl", "3a", 0, 0, 0], ["Pa", "3b", 0, 0, 0.5], ["Cl", "18f", 0.0001, 0.395, 0.0894]], "relaxed_in": "r²SCAN+rVV10", "starting_structure": "a calculated one from the Open Quantum Materials Database"}, "ground_state": {"method": "r²SCAN+rVV10", "program": "our DFT code", "energy_above_hull_meV_per_atom": 0, "magnetic_order": "none"}, "run_times": {"this_property": ["Our DFT code, r²SCAN+rVV10 single point with Bader charges (8 atoms, 196 k-points): 49 s on 4 vCPUs (Intel Xeon)."]}}